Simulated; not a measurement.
{"material": "amorphous SiO₂/largely crystalline HfO₂ with an oxide layer of 75% Rb and 25% Nb", "family": "dipole layers between amorphous silica and largely crystalline hafnia", "design": {"dopant": "Nb", "codopant": "Rb", "share": 75}, "added_cations_1e14_per_cm2": {"Nb": 1.81, "Rb": 5.44}, "method": "Learned potentials made this structure. NEP89 quenched the two films, and PET-MAD relaxed them, and then, with every mass set to 25 u, melted the middle of the stack at 5000 K, held it at 3200 K for 4.5 ps, cooled it to 1400 K in 9 ps and then to 100 K, and relaxed it. r²SCAN at 500 eV (PAW, Γ point, dipole correction) then relaxed it for up to 12 steps, towards 0.12 eV/Å. Atoms tagged 0 stayed where the potentials put them, and those tagged 2 moved as one body. The undoped stacks' and crystalline oxides' values were calculated beforehand in the DFT code, with the same PAW files. A threshold shift is the vacuum step of a blank, which is the same stack with a layer of HfO₂, less this stack's.", "check_against_measurements": "This method missed its check: for six elements, differences between mean shifts were 0.32 V off, where 0.25 was allowed and predicting no change gives 0.44. That supports a large change's direction, and not its size. The other quantities are unchecked. No measured shift was compared for Nb. No measured shift was compared for Rb.", "limits": "There is no silicon channel, gate metal or fixed charge, and the layer was put at the interface by hand. The potentials have no explicit long-range electrostatics. PET-MAD's energies favour large dipoles more than r²SCAN's do, so it probably exaggerates differences between layers. The slab's free faces can set its gap. The melt's height is fixed by an assumed volume for each oxide, which the added thickness mostly repeats.", "note": "This is one small glass. Its step scatters from glass to glass by 0.6 to 1.2 V, depending on the layer, so only the mean of many is a prediction. A state's shares are as the DFT code divides it among the atoms, and another division would give other shares.", "zero_of_the_shifts": "The blank only adds HfO₂ to HfO₂, which should shift nothing, yet its vacuum step lies 0.26 ± 0.05 V from that of the stack with no layer, for an unknown cause. So the zero of these shifts is unsure by about that much, and those from the blank were mostly more negative than the measured ones.", "threshold_shift_of_all_cells_V": {"mean": -1.664, "standard_error": 0.115, "cells": 126, "mean_from_the_stack_with_no_layer": -1.396}, "r2SCAN": {"vacuum_step_hafnia_less_silica_eV": 0.134, "slab_gap_eV": 3.765, "highest_filled_state_shares": {"O": 0.95, "Si": 0.02, "Hf": 0.03, "Nb": 0.0, "Rb": 0.0}, "lowest_empty_state_shares": {"O": 0.32, "Si": 0.01, "Hf": 0.05, "Nb": 0.62, "Rb": 0.01}, "threshold_shift_V": -1.794, "largest_force_left_eV_per_angstrom": 0.15, "dopants": {"Nb": {"effective_coordination_number": 4.82, "oxygen_bond_angstrom": 1.931, "share_of_its_oxygens_on_Si": 0.2, "share_of_its_oxygens_on_Hf": 0.6}, "Rb": {"effective_coordination_number": 5.35, "oxygen_bond_angstrom": 2.898, "share_of_its_oxygens_on_Si": 0.57, "share_of_its_oxygens_on_Hf": 0.43}}, "Si_O_Si_bridges": 45, "oxygens_on_one_Si": 6, "O_O_bonds": 0}, "structure_from_the_learned_potentials": {"cell_angstrom": [10.5, 10.5, 30.0], "elements": "O O O O O O Si O O O O Si O Si O O O O O O Si Si O O O Si O O Si Si O O Si O O O Si Si O O O Si O Si O Si O O O O O Si Si Si O O Si Si O Si O Si O Si O O O Si O O O Si O Hf Hf O O Hf O Hf Hf O O Hf O O Hf O O O O O Hf Hf Hf O O O O O O Hf O Hf O O O Hf O Hf O Hf Hf Hf O O Hf O O O O O O Hf O O O O O O O O Hf O O O Hf Hf O O Hf Hf O O O Nb Rb Rb Rb Rb O Rb Rb O Nb O O O O O", "tags": "0111001010010010101010111001010000101100101101000110011100100100110111011222112211222222211111112221222212221112211111212111122211211221212221111111111111111111", "positions_angstrom": [[5.513, 0.102, 5.783], [9.769, 0.689, 10.132], [10.437, 6.518, 12.308], [5.916, 7.074, 10.785], [1.048, 9.253, 6.546], [4.401, 6.578, 8.671], [4.306, 3.296, 9.825], [0.268, 1.223, 5.742], [1.645, 10.074, 10.965], [9.171, 1.807, 7.728], [7.974, 6.078, 5.614], [5.472, 4.054, 12.232], [6.774, 4.021, 6.592], [9.333, 6.546, 8.355], [8.067, 7.338, 12.139], [2.059, 8.61, 8.86], [10.321, 0.203, 12.79], [5.366, 3.629, 8.674], [9.267, 6.448, 9.953], [2.837, 3.448, 9.233], [5.023, 7.754, 9.641], [8.251, 4.642, 6.392], [4.677, 4.456, 10.884], [7.085, 0.044, 14.616], [2.189, 3.132, 17.343], [6.03, 10.327, 8.797], [4.247, 4.987, 6.629], [6.444, 0.396, 10.271], [10.263, 1.562, 8.88], [2.412, 8.773, 10.409], [8.074, 7.434, 7.801], [4.642, 2.486, 6.374], [9.298, 1.867, 6.108], [9.106, 3.44, 5.67], [2.25, 3.073, 14.572], [2.879, 0.58, 6.282], [5.613, 1.23, 11.419], [1.43, 6.121, 11.834], [4.71, 0.629, 8.256], [7.489, 8.835, 5.687], [4.778, 1.638, 14.764], [4.408, 0.924, 6.666], [2.137, 7.497, 11.396], [2.668, 3.779, 13.215], [7.22, 0.104, 7.743], [6.534, 6.867, 12.299], [5.75, 8.758, 8.56], [9.016, 5.047, 7.781], [2.831, 7.26, 6.726], [2.085, 3.083, 11.803], [9.934, 8.765, 10.888], [1.318, 0.357, 6.662], [1.547, 7.996, 7.453], [1.612, 3.601, 10.312], [2.131, 5.345, 13.067], [1.307, 5.177, 10.518], [7.268, 7.373, 6.367], [4.265, 6.544, 7.049], [5.238, 0.289, 12.632], [5.257, 3.793, 7.061], [1.049, 0.831, 8.199], [5.51, 0.257, 14.299], [5.643, 7.14, 6.407], [7.098, 10.354, 6.131], [4.374, 1.874, 10.589], [4.03, 8.802, 10.419], [0.276, 7.023, 7.735], [10.494, 10.264, 11.319], [5.945, 7.631, 13.522], [0.296, 2.951, 9.608], [8.124, 0.929, 5.47], [9.418, 7.331, 11.332], [2.123, 4.567, 20.9], [0.358, 1.868, 24.1], [0.359, 7.123, 24.098], [5.611, 3.021, 24.521], [6.987, 2.312, 19.411], [6.288, 6.184, 17.332], [9.112, 8.273, 24.522], [9.109, 9.708, 22.994], [0.301, 0.239, 20.251], [8.998, 4.97, 20.785], [2.104, 8.271, 24.524], [7.358, 7.124, 24.103], [7.358, 0.619, 22.513], [3.858, 0.619, 22.511], [2.109, 4.457, 23.001], [5.609, 8.272, 24.53], [9.109, 5.83, 24.471], [4.029, 2.427, 19.925], [5.901, 8.275, 17.051], [10.121, 7.014, 18.865], [5.396, 3.416, 18.673], [5.656, 8.677, 19.104], [7.546, 0.629, 20.365], [5.597, 4.698, 20.795], [7.362, 3.345, 22.706], [3.859, 5.87, 22.516], [0.362, 5.862, 22.518], [4.858, 9.46, 14.947], [0.36, 3.336, 22.709], [3.858, 7.121, 24.102], [5.606, 0.581, 24.468], [2.108, 9.706, 22.993], [2.448, 0.542, 16.148], [0.358, 8.586, 22.7], [2.111, 5.828, 24.472], [5.61, 4.461, 22.997], [7.21, 6.464, 15.661], [3.672, 0.508, 20.339], [7.423, 7.288, 18.923], [5.608, 9.709, 22.999], [9.112, 4.459, 23.0], [7.136, 5.978, 20.459], [5.584, 7.391, 20.8], [3.657, 4.628, 18.913], [8.844, 3.408, 18.994], [9.078, 9.778, 20.908], [2.107, 3.018, 24.529], [4.306, 3.884, 13.309], [3.859, 3.344, 22.712], [0.415, 4.234, 19.067], [2.131, 7.028, 20.137], [3.872, 6.123, 20.336], [5.393, 4.477, 16.938], [9.108, 0.578, 24.466], [3.86, 8.592, 22.713], [0.358, 0.612, 22.515], [4.678, 6.866, 18.589], [7.207, 4.788, 18.723], [7.358, 5.871, 22.518], [9.056, 3.08, 17.181], [8.976, 8.587, 18.23], [9.109, 3.02, 24.526], [5.607, 5.83, 24.471], [5.651, 10.227, 20.818], [7.359, 1.875, 24.096], [0.469, 5.922, 20.285], [7.358, 8.593, 22.712], [2.107, 0.576, 24.465], [3.858, 1.871, 24.097], [6.767, 8.483, 15.292], [2.064, 9.879, 20.922], [10.485, 9.876, 18.52], [1.761, 1.589, 19.728], [3.365, 2.032, 16.102], [2.337, 8.395, 17.471], [9.772, 0.686, 15.526], [8.11, 3.818, 10.174], [7.115, 3.308, 15.171], [8.636, 8.707, 16.338], [2.44, 9.756, 13.69], [0.332, 4.898, 16.143], [4.047, 9.81, 18.855], [2.221, 3.37, 19.206], [9.374, 1.739, 20.081], [6.563, 5.202, 12.514], [7.394, 9.883, 18.826], [6.327, 2.639, 11.996], [4.68, 1.97, 17.437]]}, "structure_after_r2SCAN": {"cell_angstrom": [10.5, 10.5, 30.0], "elements": "O O O O O O Si O O O O Si O Si O O O O O O Si Si O O O Si O O Si Si O O Si O O O Si Si O O O Si O Si O Si O O O O O Si Si Si O O Si Si O Si O Si O Si O O O Si O O O Si O Hf Hf O O Hf O Hf Hf O O Hf O O Hf O O O O O Hf Hf Hf O O O O O O Hf O Hf O O O Hf O Hf O Hf Hf Hf O O Hf O O O O O O Hf O O O O O O O O Hf O O O Hf Hf O O Hf Hf O O O Nb Rb Rb Rb Rb O Rb Rb O Nb O O O O O", "tags": "0111001010010010101010111001010000101100101101000110011100100100110111011222112211222222211111112221222212221112211111212111122211211221212221111111111111111111", "positions_angstrom": [[5.513, 0.102, 5.783], [9.736, 0.679, 10.103], [10.457, 6.563, 12.278], [5.918, 7.022, 10.737], [1.048, 9.253, 6.546], [4.401, 6.578, 8.671], [4.297, 3.293, 9.82], [0.268, 1.223, 5.742], [1.531, 10.002, 11.017], [9.171, 1.807, 7.728], [7.974, 6.078, 5.614], [5.311, 3.978, 12.311], [6.774, 4.021, 6.592], [9.333, 6.546, 8.355], [8.032, 7.097, 12.169], [2.059, 8.61, 8.86], [10.069, 0.152, 12.765], [5.366, 3.629, 8.674], [9.248, 6.412, 9.945], [2.837, 3.448, 9.233], [5.01, 7.759, 9.64], [8.251, 4.642, 6.392], [4.595, 4.419, 10.929], [6.054, -0.124, 14.93], [0.966, 2.759, 17.291], [6.03, 10.327, 8.797], [4.247, 4.987, 6.629], [6.384, 0.379, 10.297], [10.263, 1.562, 8.88], [2.402, 8.786, 10.424], [8.074, 7.434, 7.801], [4.642, 2.486, 6.374], [9.298, 1.867, 6.108], [9.106, 3.44, 5.67], [1.749, 3.173, 14.504], [2.879, 0.58, 6.282], [5.473, 1.173, 11.431], [1.427, 6.119, 11.767], [4.71, 0.629, 8.256], [7.489, 8.835, 5.687], [3.666, 1.244, 14.628], [4.408, 0.924, 6.666], [2.163, 7.466, 11.338], [2.466, 3.746, 13.212], [7.22, 0.104, 7.743], [6.453, 6.787, 12.276], [5.75, 8.758, 8.56], [9.016, 5.047, 7.781], [2.831, 7.26, 6.726], [1.958, 3.064, 11.771], [9.762, 8.746, 10.867], [1.318, 0.357, 6.662], [1.547, 7.996, 7.453], [1.587, 3.607, 10.276], [2.127, 5.344, 12.984], [1.269, 5.183, 10.452], [7.268, 7.373, 6.367], [4.265, 6.544, 7.049], [4.924, 0.238, 12.56], [5.257, 3.793, 7.061], [1.049, 0.831, 8.199], [4.614, -0.003, 14.192], [5.643, 7.14, 6.407], [7.098, 10.354, 6.131], [4.318, 1.854, 10.527], [4.025, 8.824, 10.398], [0.276, 7.023, 7.735], [10.376, 10.226, 11.312], [5.826, 7.678, 13.373], [0.275, 2.96, 9.568], [8.124, 0.929, 5.47], [9.35, 7.285, 11.329], [0.716, 4.266, 20.884], [-1.079, 1.588, 24.081], [-1.078, 6.843, 24.079], [4.174, 2.741, 24.502], [5.601, 2.087, 19.421], [4.881, 5.957, 17.309], [7.676, 7.993, 24.504], [7.673, 9.428, 22.975], [-1.114, 0.032, 20.293], [7.587, 4.675, 20.765], [0.667, 7.99, 24.505], [5.921, 6.844, 24.084], [5.921, 0.339, 22.494], [2.421, 0.339, 22.492], [0.672, 4.177, 22.982], [4.172, 7.992, 24.511], [7.672, 5.55, 24.452], [2.631, 2.128, 19.785], [4.561, 8.062, 16.99], [8.706, 6.826, 19.036], [4.016, 3.182, 18.642], [4.235, 8.446, 19.051], [6.104, 0.39, 20.362], [4.187, 4.433, 20.759], [5.925, 3.065, 22.687], [2.422, 5.59, 22.497], [-1.075, 5.582, 22.499], [3.934, 9.083, 14.49], [-1.077, 3.056, 22.69], [2.421, 6.841, 24.083], [4.169, 0.301, 24.449], [0.671, 9.426, 22.974], [1.295, 0.366, 15.943], [-1.078, 8.306, 22.681], [0.675, 5.548, 24.453], [4.173, 4.181, 22.978], [5.89, 6.199, 15.689], [2.243, 0.242, 20.322], [6.002, 7.045, 18.92], [4.171, 9.429, 22.98], [7.676, 4.179, 22.981], [5.72, 5.721, 20.444], [4.168, 7.124, 20.769], [2.262, 4.383, 18.897], [7.454, 3.153, 19.05], [7.643, 9.503, 20.859], [0.67, 2.738, 24.51], [4.112, 3.715, 13.349], [2.422, 3.064, 22.693], [-0.946, 4.02, 19.003], [0.732, 6.748, 20.168], [2.476, 5.862, 20.326], [3.971, 4.25, 16.903], [7.671, 0.298, 24.448], [2.423, 8.312, 22.694], [-1.079, 0.332, 22.496], [3.249, 6.644, 18.547], [5.807, 4.54, 18.686], [5.921, 5.591, 22.5], [7.805, 2.752, 17.269], [7.599, 8.382, 18.391], [7.672, 2.74, 24.507], [4.17, 5.55, 24.452], [4.216, 9.962, 20.788], [5.922, 1.595, 24.077], [-0.915, 5.63, 20.329], [5.921, 8.312, 22.693], [0.67, 0.296, 24.446], [2.421, 1.591, 24.078], [5.726, 8.242, 15.355], [0.636, 9.617, 20.898], [9.115, 9.692, 18.542], [0.333, 1.377, 19.782], [2.305, 1.8, 15.975], [0.784, 8.076, 17.68], [8.788, 0.408, 15.754], [8.13, 3.768, 10.37], [5.88, 2.819, 15.463], [7.482, 8.401, 16.468], [1.361, 8.942, 14.049], [-0.938, 4.51, 16.138], [2.601, 9.559, 18.822], [0.837, 3.105, 19.13], [7.944, 1.51, 20.156], [6.38, 5.146, 12.596], [5.969, 9.667, 18.809], [6.175, 2.567, 12.073], [3.57, 1.677, 17.338]]}, "run_times": ["melt and quench of 2 cells with the learned potential PET-MAD, 64 runs (160 atoms): 2,134 to 6,205 s each on 4 vCPUs (AMD EPYC, Intel Xeon).", "r²SCAN relaxation, 126 runs (160 atoms): 122 to 906 s each on 16 vCPUs (AMD EPYC, Intel Xeon).", "HSE06 single point, 4 runs (160 atoms): 405 to 897 s each on 16 vCPUs (AMD EPYC, Intel Xeon)."]}